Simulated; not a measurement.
{"formula": "Nb2FeIr5", "space_group": "Amm2", "property": "Mössbauer parameters", "of": {"nucleus": "193Ir"}, "method": {"name": "r²SCAN", "program": "dft", "known_error": "These runs use the DFT code's usual PAW data, as the ground state did."}, "notes": ["The hyperfine field rests on the calculated magnetic order, leaves out its orbital and dipolar parts, which can be as large, and isn't given as a value. It has hardly been tested at this nucleus, and may be several times off.", "Spin–orbit coupling is left out, which can move the gradients at and beside Ir. In our tests it moved some heavy elements' by next to nothing, and Bi's in Bi₂Se₃ by over half.", "The gradients are those of the magnetic state, whose order, uneven filling of the orbitals or slight distortion can give a site a gradient or an asymmetry that the structure's symmetry forbids.", "The remaining notes are on the crystal's structure and ground state.", "r²SCAN puts the magnetic metals Cr, Fe and Co too low in energy beside many of their compounds, so one that has been made can seem unstable, most of all where that element is among its competing phases.", "r²SCAN can give a metal moments that are too large, or that the real one lacks, and can choose the wrong order."], "values": {"sites": {"Ir1": {"isomer_shift_mm_per_s": 0.72, "quadrupole_splitting_mm_per_s": -1.79, "Vzz_1e21_V_per_m2": -10.6, "asymmetry": 0.75, "Vzz_axis": "along a", "contact_hyperfine_field_T": null}, "Ir2": {"isomer_shift_mm_per_s": 0.77, "quadrupole_splitting_mm_per_s": 1.82, "Vzz_1e21_V_per_m2": 10.7, "asymmetry": 0.79, "Vzz_axis": "along c", "contact_hyperfine_field_T": null}, "Ir3": {"isomer_shift_mm_per_s": 0.79, "quadrupole_splitting_mm_per_s": 1.39, "Vzz_1e21_V_per_m2": 8.4, "asymmetry": 0.69, "Vzz_axis": "towards a neighbouring Nb", "contact_hyperfine_field_T": null}}, "mean_isomer_shift_mm_per_s": 0.77}, "structure": {"cell": {"a": 4.446, "b": 5.534, "c": 9.526}, "sites": [["Nb", "2a", 0, 0, 0], ["Nb", "2b", 0.5, 0, 0.3284], ["Fe", "2a", 0, 0, 0.503], ["Ir", "2b", 0.5, 0, 0.8268], ["Ir", "4d", 0, 0.2443, 0.7492], ["Ir", "4e", 0.5, 0.2427, 0.5779]], "relaxed_in": "r²SCAN", "starting_structure": "a calculated one from the Open Quantum Materials Database"}, "ground_state": {"method": "r²SCAN", "program": "dft", "energy_above_hull_meV_per_atom": 38, "magnetic_order": "antiferromagnetic"}, "notes_on_the_results": {"notes": ["The parameters are for atoms at rest. Velocities are for the γ ray of 73 keV. The splitting has the sign of eQVzz, for the ground level's tabulated quadrupole moment Q of +751 mb (Stone, IAEA, INDC(NDS)-0833, 2021). A site's number counts its element's sites in the structure's order.", "At Ir1 the calculation gives a contact hyperfine field of size 2.2 T.", "At Ir2 the calculation gives a contact hyperfine field of size 5.7 T.", "At Ir3 the calculation gives a contact hyperfine field of size 19.8 T.", "By Löwdin's projections in the DFT code, Ir1's d orbitals hold 7.86 electrons, and dxy + dx²−y² − (dxz + dyz)/2 − dz² is −0.01, with z along the axis of Vzz; Ir2's d orbitals hold 7.92 electrons, and dxy + dx²−y² − (dxz + dyz)/2 − dz² is −0.07, with z along the axis of Vzz; Ir3's d orbitals hold 7.93 electrons, and dxy + dx²−y² − (dxz + dyz)/2 − dz² is +0.01, with z along the axis of Vzz. These counts move charge from anions to cations, so they compare only between sites with like neighbours, and to about 0.03 electron. A positive imbalance makes Vzz more positive, but uneven p orbitals, which aren't counted, often outweigh it.", "The isomer shift is against Ir metal, from the density at the nucleus by a straight line that is fitted to the measured shifts of 7 sites. So few sites make the known error itself unsure, and five of them are complex ions, which we calculated in salts of our own choice."]}, "run_times": {"this_property": ["r²SCAN single point with electric field gradients (16 atoms, 800 k-points, spin-polarised): 2.6 min on 16 vCPUs (Intel Xeon).", "r²SCAN single point with electric field gradients on a coarser k-mesh as a check (16 atoms, 378 k-points, spin-polarised): 66 s on 16 vCPUs (Intel Xeon).", "r²SCAN single point (16 atoms, 378 k-points, spin-polarised): 2.3 min on 16 vCPUs (AMD EPYC).", "Together these used 96 vCPU-minutes."]}}